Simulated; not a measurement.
{"formula": "BaVS3", "space_group": "Cmc2_1", "property": "band gap", "method": {"name": "HSE06, without phonons or spin–orbit coupling", "program": "dft", "known_error": "In our tests on 44 magnetic insulators of 3d metals, HSE06 missed the measured gap, mostly an edge of absorption, by 0.7 eV on average, and was usually too wide."}, "notes": ["Whether the gap is direct is judged in the zone of the magnetic cell, which is twice as large as the crystal's primitive cell and folds its bands.", "HSE06 can open a false gap in a magnetic chalcogenide, pnictide or intermetallic compound of V, Cr, Fe, Co or Ni that is really a metal, or make a real gap far too wide: in one of our tests three times the measured one.", "The remaining notes are on the crystal's structure and ground state.", "r²SCAN can choose the wrong magnetic order, or give one to a crystal that really has none."], "caution": "The crystal's structure or ground state is in some doubt; see the notes after the results.", "values": {"band_gap_eV": 1.95, "gap_type": "indirect, but nearly direct", "least_direct_gap_eV": 1.96}, "structure": {"cell": {"a": 6.793, "b": 11.897, "c": 5.775}, "sites": [["Ba", "4a", 0, 0.165, 0], ["V", "4a", 0, 0.4596, 0.2996], ["S", "4a", 0, 0.3042, 0.4875], ["S", "8b", 0.2332, 0.4353, 1.0017]], "relaxed_in": "r²SCAN", "starting_structure": "a measured one from the Crystallography Open Database"}, "ground_state": {"method": "r²SCAN", "program": "dft", "energy_above_hull_meV_per_atom": 15, "band_gap_eV": 0.7, "magnetic_order": "antiferromagnetic", "kind_of_order_is_decided_in_this_method": false}, "notes_on_the_results": {"notes": ["The remaining notes are on the crystal's structure and ground state.", "Its volume ends 7% larger than in the measured structure from which it began, which is beyond the usual error.", "The magnetic order is undecided, since the lowest states are too close to rank with confidence.", "The gap depends on the order: in r²SCAN and on the same k-points, another state, with a net moment of 1.0 μB per formula unit, has a gap that is 0.05 eV narrower."]}, "run_times": {"this_property": ["HSE06 single point with band energies (20 atoms, 18 k-points, bands at 1 k-point, spin-polarised): 3.4 min on 16 vCPUs (AMD EPYC)."]}}